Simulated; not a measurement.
{"formula": "YbGa4Ge2", "space_group": "I4cm", "property": "electric field gradients and quadrupole couplings", "method": {"name": "r²SCAN", "program": "dft", "known_error": "In our tests on 74 crystals, 83 quadrupole couplings of various elements lay typically 10% from the measured ones, and within 25% four times in five, though small ones can be far off."}, "notes": ["The gradients are for atoms at rest. Vzz is the tensor's principal value of largest size. A coupling is the size of eQVzz/h, for the isotope's tabulated quadrupole moment Q (Stone, IAEA, INDC(NDS)-0833, 2021). A site's number counts its element's sites in the structure's order.", "Spin–orbit coupling is left out, which can move the gradients at and beside Yb. In our tests it moved some heavy elements' by next to nothing, and Bi's in Bi₂Se₃ by over half.", "The remaining notes are on the crystal's structure and ground state.", "r²SCAN binds trivalent Yb too weakly, by about 0.6 eV for each Yb atom beyond its usual error, and divalent YbCl₂ by 0.4, in our tests against measurement. It also puts Yb's filled 4f levels too high, which narrows the gap of a compound of divalent Yb or closes it."], "caution": "Some of these results are doubtful; see the notes after them.", "values": {"sites": {"Yb": {"Vzz_1e21_V_per_m2": null}, "Ga1": {"Vzz_1e21_V_per_m2": -0.5, "asymmetry": 0.0, "Vzz_axis": "along c (towards a neighbouring Ga)", "isotope": "69Ga", "quadrupole_coupling_size_MHz": 2.07, "highest_NQR_line_MHz": 1.03}, "Ga2": {"Vzz_1e21_V_per_m2": -1.36, "asymmetry": 0.0, "Vzz_axis": "along c (towards a neighbouring Ga)", "isotope": "69Ga", "quadrupole_coupling_size_MHz": 5.63, "highest_NQR_line_MHz": 2.82}, "Ga3": {"Vzz_1e21_V_per_m2": -8.23, "asymmetry": 0.58, "Vzz_axis": "towards a neighbouring Ge", "isotope": "69Ga", "quadrupole_coupling_size_MHz": 34.0, "highest_NQR_line_MHz": 17.9}, "Ge": {"Vzz_1e21_V_per_m2": -14.1, "asymmetry": 0.05, "isotope": "73Ge", "quadrupole_coupling_size_MHz": 66.9, "highest_NQR_line_MHz": 11.1}}}, "structure": {"cell": {"a": 6.067, "c": 15.02}, "sites": [["Yb", "4b", 0.5, 0, 0], ["Ga", "4a", 0, 0, 0.0808], ["Ga", "4a", 0, 0, 0.413], ["Ga", "8c", 0.3287, 0.8287, 0.1673], ["Ge", "8c", 0.1584, 0.6584, 0.8304]], "relaxed_in": "r²SCAN", "starting_structure": "a calculated one from the Materials Project"}, "ground_state": {"method": "r²SCAN", "program": "dft", "energy_above_hull_meV_per_atom": 91, "magnetic_order": "none"}, "notes_on_the_results": {"notes": ["In 10²¹ V/m², Vzz comes out as −10.9 (asymmetry 0.02) at Yb. That isn't given as a value, since the f shell may be partly filled, and this calculation can't be relied on for which of its orbitals are filled.", "At Ga1, a coarser mesh of k-points changes the gradient by 13%.", "By Löwdin's projections, Ga1's p orbital along the axis of Vzz holds 0.75 electrons, and the two across it 0.74 each on average; Ga2's p orbital along the axis of Vzz holds 0.74 electrons, and the two across it 0.71 each on average; Ga3's p orbital along the axis of Vzz holds 0.75 electrons, and the two across it 0.58 each on average. These counts move charge from anions to cations, so they compare only between sites with like neighbours, and to about 0.03 electron. In our tests an imbalance of under 0.2 electron followed the gradient poorly.", "At Ge, a coarser mesh of k-points may change the gradient by up to a quarter, or by 0.04 × 10²¹ V/m² where it is small.", "The remaining notes are on the crystal's structure and ground state.", "The crystal's relaxation moved far from the starting structure."]}, "run_times": {"this_property": ["r²SCAN single point with electric field gradients (14 atoms, 864 k-points): 48 s on 16 vCPUs (AMD EPYC).", "r²SCAN single point with electric field gradients (14 atoms, 392 k-points): 90 s on 4 vCPUs (AMD EPYC).", "r²SCAN single point (14 atoms, 392 k-points): 89 s on 4 vCPUs (AMD EPYC).", "Together these used 25 vCPU-minutes."]}}